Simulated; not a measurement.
{"formula": "BaZn3V2O8(OH)2", "space_group": "R-3m", "property": "elastic stiffness", "method": {"name": "r²SCAN, from the stresses under strains of about 1% with the atoms relaxed, at 0 K", "program": "dft", "known_error": "In our tests of r²SCAN on semiconductors and insulators without moments, the bulk modulus was typically 6% from the measured one (167 crystals), and the shear modulus 4%, mostly too high (57)."}, "notes": ["The constants are the independent ones, in Voigt's notation, with x along a and y in the plane of a and b.", "The first three moduli are a polycrystal's, as Hill's means of Reuss's and Voigt's bounds, and they give the sound speeds and the Debye temperature. The hydrostatic bulk modulus is a single crystal's, in the limit of zero pressure. The minimum conductivity is Cahill's estimate of what vibrations alone would carry in the same solid fully disordered, at high temperature, and isn't the crystal's.", "An elastically stable crystal can still have unstable vibrations.", "The remaining notes are on the crystal's structure and ground state.", "In our tests on thirteen oxides of pentavalent V, the gap in r²SCAN was from 13% narrower than the measured one to 30% wider, and more often wider."], "values": {"bulk_modulus_GPa": 101, "shear_modulus_GPa": 38.5, "young_modulus_GPa": 103, "poisson_ratio": 0.33, "elastically_stable": true, "elastic_constants_GPa": {"C11": 152, "C12": 73.5, "C13": 67.4, "C33": 197, "C44": 30.9, "C14": 2.6}, "density_g_per_cm3": 4.65, "hydrostatic_bulk_modulus_GPa": 101, "bulk_modulus_bounds_GPa": [101, 102], "shear_modulus_bounds_GPa": [37.4, 39.7], "universal_anisotropy_index": 0.31, "bulk_over_shear_modulus": 2.63, "young_moduli_along_x_y_z_GPa": [109, 109, 156], "linear_compressibilities_along_x_y_z_per_TPa": [3.67, 3.67, 2.57], "longitudinal_sound_speed_km_per_s": 5.73, "transverse_sound_speed_km_per_s": 2.88, "mean_sound_speed_km_per_s": 3.23, "debye_temperature_K": 422, "minimum_lattice_thermal_conductivity_W_per_m_K": 1.2}, "structure": {"cell": {"a": 5.941, "c": 20.941}, "sites": [["Ba", "3a", 0, 0, 0], ["Zn", "9d", 0.5, 0, 0.5], ["V", "6c", 0, 0, 0.4121], ["O", "6c", 0, 0, 0.2102], ["O", "6c", 0, 0, 0.3326], ["O", "18h", 0.1607, 0.8393, 0.562], ["H", "6c", 0, 0, 0.2577]], "relaxed_in": "r²SCAN", "starting_structure": "a measured one from the Crystallography Open Database"}, "ground_state": {"method": "r²SCAN", "program": "dft", "energy_above_hull_meV_per_atom": 0, "magnetic_order": "none"}, "run_times": {"this_property": ["r²SCAN relaxation in a fixed cell for the elastic constants, 5 runs (18 atoms, 108 k-points): from 7 s (2 steps) to 17 s (5 steps) on 16 vCPUs (AMD EPYC), summing to 66 s."]}}